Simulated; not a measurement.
{"formula": "ScPSe2S2", "space_group": "P-1", "property": "effective masses", "method": {"name": "r²SCAN+rVV10 without spin–orbit coupling or phonons, as the bare bands' conductivity masses, averaged over each edge's carriers at 300 K", "program": "The DFT code and BoltzTraP2 26.3.1", "known_error": "In our tests against HSE06 with spin–orbit coupling, r²SCAN's mean masses were 8% off for the electrons of 12 semiconductors and 13% off for the holes of nine, which were mostly too light."}, "notes": ["A carrier's mass is the harmonic mean over directions.", "The distance to the next band is the least at one k-point, among the states within 0.1 eV of the edge.", "Coordinates of k are in the reciprocal axes of the conventional cell.", "The remaining notes are on the crystal's structure and ground state.", "The gap in r²SCAN+rVV10 is typically 20 to 30% too narrow, by our tests."], "caution": "Some of these results are doubtful; see the notes after them.", "values": {"electron_mass_mₑ": 0.96, "electron_masses_by_direction_mₑ": {"at 7° from b": 0.58, "at 12° from the normal to the bc plane": 0.77, "at 9° from the normal to the ab plane": 9.5}, "electron_mass_within_layers_mₑ": 0.67, "electron_density_of_states_mass_mₑ": 1.9, "effective_density_of_conduction_states_at_300_K_per_cm3": 6.4e+19, "conduction_bottom_at": "near k = (0.03, 0.01, 0.17)", "distance_to_the_next_conduction_band_eV": 0.63, "hole_mass_mₑ": 1.5, "hole_masses_by_direction_mₑ": {"at 2° from b": 0.69, "along [10−1]": 2.3, "at 15° from [101]": 7.9}, "hole_mass_within_layers_mₑ": 1.2, "hole_density_of_states_mass_mₑ": 4.4, "effective_density_of_valence_states_at_300_K_per_cm3": 2.3e+20, "valence_top_at": "near k = (−0.28, 0.02, 0.18)", "distance_to_the_next_valence_band_eV": 0.0}, "structure": {"cell": {"a": 6.4, "b": 6.719, "c": 6.862, "alpha": 83.04, "beta": 89.08, "gamma": 79.59}, "sites": [["Sc", "2i", 0.2113, 0.187, 0.0672], ["P", "2i", 0.317, 0.7793, 0.81], ["Se", "2i", 0.0702, 0.0563, 0.736], ["Se", "2i", 0.1186, 0.5475, 0.7796], ["S", "2i", 0.4111, 0.7853, 0.0946], ["S", "2i", 0.422, 0.2499, 0.3587]], "relaxed_in": "r²SCAN+rVV10", "starting_structure": "a calculated one from the Open Quantum Materials Database"}, "ground_state": {"method": "r²SCAN+rVV10", "program": "dft", "energy_above_hull_meV_per_atom": 10, "magnetic_order": "none"}, "notes_on_the_results": {"notes": ["The conduction band comes within 0.02 eV of its bottom at Γ too.", "HSE06 puts the conduction bottom at Γ, so the electrons' masses may differ from these.", "HSE06 puts the valence top at Γ, so the holes' masses may differ from these.", "With spin–orbit coupling the valence top is at Γ, so the holes' masses may differ from these.", "The remaining notes are on the crystal's structure and ground state.", "Another structure of this formula, one from OQMD in space group P-1 too but with its atoms arranged differently, lies 6 meV per atom below the crystal."]}, "run_times": {"this_property": ["r²SCAN+rVV10 single point with band energies, 5 runs (12 atoms, 36 k-points): from 12 s (bands at 100 k-points) to 15 s (bands at 320 k-points) on 16 vCPUs (AMD EPYC), summing to 72 s.", "r²SCAN+rVV10 single point with band energies (12 atoms, 36 k-points, bands at 2 k-points): 11 s on 4 vCPUs (AMD EPYC).", "BoltzTraP2, band interpolation and Boltzmann transport (12 atoms, 6 bands, 627 irreducible k-points): 7 s on 4 vCPUs (Intel Xeon).", "Together these used 20 vCPU-minutes."]}}